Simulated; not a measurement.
{"formula": "CaPdF6", "space_group": "P-31c", "property": "spin–orbit splittings at the band edges", "method": {"name": "r²SCAN with spin–orbit coupling", "program": "dft", "known_error": "In our tests on 11 semiconductors with no atom heavier than tellurium, r²SCAN's split-off energies were typically 5% under the measured ones (in Carrier and Wei, arXiv:cond-mat/0403409), while its gaps are usually too narrow, and its spin splittings have had only one test against measurement (Sakano et al., arXiv:1205.3005)."}, "notes": ["The bands, and so the gap, were made self-consistent with spin–orbit coupling, with no atom moved.", "The crystal has an inversion, which with time reversal keeps every level twofold, so no band's spins are split.", "The remaining notes are on the crystal's structure and ground state.", "In our tests on compounds of Rh, Ir, Pd, Pt or Au with oxygen or a halogen, the gap in r²SCAN was typically 30 to 50% narrower than HSE06's, which may itself be too wide."], "values": {"r²SCAN_gap_without_the_coupling_eV": 2.59, "r²SCAN_gap_with_the_coupling_eV": 2.58, "valence_top_at": "M", "conduction_bottom_at": "M", "valence_spin_splitting_meV": 0, "valence_spin_splitting_coefficient_α_eV_Å": 0, "conduction_spin_splitting_meV": 0, "conduction_spin_splitting_coefficient_α_eV_Å": 0}, "structure": {"cell": {"a": 5.138, "c": 9.857}, "sites": [["Ca", "2c", "1/3", "2/3", 0.25], ["Pd", "2b", 0, 0, 0], ["F", "12i", 0.0085, 0.3055, 0.6139]], "relaxed_in": "r²SCAN", "starting_structure": "a calculated one from the Alexandria database"}, "ground_state": {"method": "r²SCAN", "program": "dft", "energy_above_hull_meV_per_atom": 0, "magnetic_order": "none"}, "notes_on_the_results": {"notes": ["Without the coupling, neither edge is a threefold level that lies clear of the other bands, so no split-off energy is given."]}, "run_times": {"this_property": ["r²SCAN+SOC single point with band energies (16 atoms, 48 k-points, with a search for the band edges over many further k-points): 14 s on 16 vCPUs (AMD EPYC)."]}}